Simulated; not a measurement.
{"formula": "CaV2O6", "space_group": "C2/m", "property": "point defect", "of": {"defect": "Cl on O's site", "site": ["O", "4i", 0.0901, 0, 0.7282]}, "method": {"name": "HSE06 supercell at one k-point, with the atoms held where r²SCAN left them after a search in PBEsol, and corrected for its size", "program": "VASP 6.6.1, with our DFT code for the band gap and the permittivities, and pydefect 0.10.1 for the correction"}, "notes": ["Only the nearest neighbours are listed, so longer bonds may be left out.", "In such a compound of V, HSE06's gap may be too wide as well as too narrow, and the levels' depths err with it.", "The remaining notes are on the crystal's structure and ground state.", "A crystal with this formula and space group has been made, but this one began from another, predicted structure, and needn't have the same arrangement of atoms.", "In our tests on thirteen oxides of pentavalent V, the gap in r²SCAN was from 13% narrower than the measured one to 30% wider, and more often wider."], "caution": "Some of these results are doubtful; see the notes after them.", "values": {"host_band_gap_eV": 4.51, "stable_charges": [1, 0], "transition_levels": [{"charges": "+1/0", "above_valence_band_eV": 2.2, "below_conduction_band_eV": 2.3}]}, "structure": {"cell": {"a": 10.111, "b": 3.636, "c": 7.131, "beta": 103.51}, "sites": [["Ca", "2a", 0, 0, 0], ["V", "4i", 0.2362, 0, 0.6712], ["O", "4i", 0.0901, 0, 0.7282], ["O", "4i", 0.246, 0, 0.3964], ["O", "4i", 0.36, 0, 0.874]], "relaxed_in": "r²SCAN", "starting_structure": "a calculated one from the Alexandria database"}, "ground_state": {"method": "r²SCAN", "program": "our DFT code", "energy_above_hull_meV_per_atom": 0, "magnetic_order": "none"}, "notes_on_the_results": {"notes": ["Charges from +1 to −1 were calculated, in a supercell of 54 atoms whose images lie 9.5 Å apart. There, at one mean-value k-point, away from Γ, VASP relaxed eleven defect structures with PBEsol, and then, with r²SCAN, the best at each charge that the defect held. A relaxation stops, often at its first step in the second functional, once it is predicted to gain under 4 meV more in the first or 8 meV in the second, and that gain is counted. One that runs out of steps may have up to 50 meV left. The size correction (after Kumagai and Oba) uses a static permittivity of 7.4 to 17.5 by axis. Of three sites it is on the one that is lowest at a charge of +1, by 0.28 and 1.67 eV in PBEsol. Its other charges were started only there, and on another site its levels may differ.", "VASP then ran HSE06 on three of the defect's structures and on the perfect cell, with the atoms held. Those are the states that were stable in r²SCAN or might become so, and the hybrid hasn't tested any other charge. The valence-band top is the perfect cell's highest level, moved by r²SCAN's step from its k-point to the true top, and the gap of 4.5 eV is HSE06's by our DFT code.", "As the Fermi level rises through the gap, the defect's charge goes from +1 to 0. (+1/0) lies 2.20 eV above the valence-band top and 2.30 eV below the conduction-band bottom. No negative state was found to be stable in the gap.", "Counting from the valence-band top, the study from r²SCAN's energies, in the same gap, has (+1/0) at 2.59 eV; (0/−1) at 4.40 eV.", "At a charge of +1, it has 1 V at 2.15 Å and 1 Ca at 2.78 Å, where O had 1 V at 1.62 Å and 1 Ca at 2.33 Å, and lies 0.4 Å off the site. At a charge of 0, with one unpaired electron and 87% of the atoms' spin on one V, it has 1 V at 2.24 Å and 1 Ca at 2.70 Å, where O had 1 V at 1.62 Å and 1 Ca at 2.33 Å, and lies 0.4 Å off the site.", "At a charge of +1, HSE06 leaves a force of 1.1 eV/Å, net of any in the perfect cell, on an atom, so that state might gain up to some tenths of an eV by relaxing."], "on_the_method": {"known_error": "Twenty donors' levels were 0.13 eV from measured ones on average, but the eight deeper than 0.1 eV were 0.3 off and the worst 1.2."}}, "run_times": {"this_property": ["Our DFT code, r²SCAN single point (9 atoms, 100 k-points): 7 s on 4 vCPUs (AMD EPYC).", "Our DFT code, HSE06 single point with band energies (9 atoms, 50 k-points, bands at 4 k-points): 43 s on 16 vCPUs (AMD EPYC).", "Our DFT code, r²SCAN single point with band energies (9 atoms, 162 k-points, bands at 4 k-points): 7 s on 4 vCPUs (AMD EPYC).", "Our DFT code, r²SCAN DFPT Γ-point phonons, permittivity and Born charges with their ground state (9 atoms, 100 k-points, further k-points of its own for the field's response): 17 s on 16 vCPUs (AMD EPYC).", "pydefect, finite-size charge corrections, 13 runs: 2 to 3 s each on 4 vCPUs, summing to 29 s.", "Its runs, timed or not, include those on the perfect crystal, and the semilocal search for the defect's structures."]}}